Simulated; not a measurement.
{"formula": "Y2Cu2Zn", "space_group": "Immm", "property": "phonon-limited electrical resistivity", "method": {"name": "An attempt at harmonic phonons and their coupling to the electrons by linear response in r²SCAN, without spin–orbit coupling, and then at the Boltzmann equation, whose result our own script scales to the converged plasma energy", "program": "dft", "known_error": "In our tests it gave 0.35 to 1.6 times the measured resistivities of 37 compounds, and typically 0.85 times."}, "notes": ["The DFT code relaxed the crystal again in r²SCAN, where its volume is the same. Linear response gave its harmonic phonons and their coupling to the electrons, on a mesh that stands for a supercell 12 Å wide. The electrons' smearing of 0.4 eV, with which the phonons were calculated, can hide a weak charge-density wave. For the sums over the Fermi surface, the phonons and their coupling were interpolated onto a much denser mesh.", "Spin fluctuations are left out, and if they are strong here they would add to the resistivity."], "caution": "Some of these results are doubtful; see the notes after them.", "structure": {"cell": {"a": 4.229, "b": 5.519, "c": 8.373}, "sites": [["Y", "4i", 0, 0, 0.2964], ["Cu", "4g", 0, 0.2719, 0], ["Zn", "2b", 0, 0.5, 0.5]], "relaxed_in": "r²SCAN", "starting_structure": "a calculated one from the Alexandria database"}, "values": {"resistivity_300K_microohm_cm": null}, "ground_state": {"method": "r²SCAN", "program": "dft", "energy_above_hull_meV_per_atom": 23, "magnetic_order": "ferromagnetic", "kind_of_order_is_decided_in_this_method": false}, "notes_on_the_results": {"notes": ["No value is given. The ground state has moments, which a run in PBEsol didn't keep, and this calculation is of the crystal without them.", "The run's numbers follow all the same. They may be far off.", "By the Boltzmann equation, phonons give a perfect crystal 46.1 μΩ cm at 300 K, as the inverse of its mean conductivity. It is 41.2 along a, 42.1 along b and 58.8 along c.", "Carriers, in r²SCAN: a plasma energy of 4.15 eV, 0.88 states per eV per atom at the Fermi level, and a root mean square speed of 0.38 × 10⁶ m/s. The plasma energy is a root mean square over directions. It is 4.45 along a, 4.37 along b and 3.57 along c. The density of states is averaged over much less than 0.1 eV, and a mean over that range differs from it.", "Scattering: λ = 0.64, and λ_tr = 0.72 with each collision counted by how much it turns the current. Half of λ_tr comes from phonons under 11.1 meV. The lifetime, by Drude's formula, is 6.16 fs.", "In μΩ cm, the resistivity is 1207 λ_tr over the square of the plasma energy in eV, times 0.98 for how fully 300 K excites the phonons, and times 0.93 for the rest: the current favours the states that scatter least, and the bands change within kT of the Fermi level. With only the temperature and the phonons' excitation changed, as in Ziman's formula, it rises by 0.346% per K at 300 K, and falls to 9.26 μΩ cm at 77 K, where that formula errs high. Half of the resistivity at 77 K comes from phonons under 9.7 meV.", "The mean free path, weighted by the current, is 3.58 nm. A square wire 8 nm wide along b, the best of three directions at right angles, would have 51.9 μΩ cm, if its walls scatter every electron diffusely. Wires in other directions may differ: in our two tests on cubic metals, they gave up to 7% more in NiAl, and about twice as much in ReO₃.", "By Drude's formula, the resistivity is scaled from the plasma energy on the Fermi surface's mesh to the converged one. The mean free path isn't scaled, and its change with the mesh isn't given. With an eighth of the points on the mesh for the Fermi surface, the resistivity comes out within 1%, and the wire's differs by 1%. The density of states on the mesh for the Fermi surface is 4% below the converged one, so λ is probably about as much too low. The figure that is given for the states at the Fermi level is the converged one, and not the mesh's. The phonons' own mesh wasn't refined. At q = (0, 0.5, 0.5) and q = (0.5, 0, 0.5) in the reciprocal axes of the cell that is given, where a distortion would double the primitive cell, the phonons are merely interpolated, so an instability there could be missed.", "The remaining notes are on the crystal's structure and ground state.", "Learned potentials relaxed some other structures of this formula and put them higher, and DFT didn't calculate them, so one may still be lower.", "The magnetic order is undecided, since the lowest states are too close to rank with confidence. DFT often gives a metal weak moments that the real one lacks, so this one's may not be real."]}, "run_times": {"this_property": ["r²SCAN single point, 2 runs (5 atoms): 8 s (96 k-points) and 16 s (864 k-points) on 4 vCPUs (Intel Xeon).", "r²SCAN relaxation (5 atoms, 576 k-points, 6 steps): 11 s on 16 vCPUs (Intel Xeon).", "r²SCAN DFPT electron–phonon coupling with its ground state, Boltzmann resistivity and Eliashberg equations (5 atoms, 432 k-points, 16-point q-mesh, 8,192-point fine k- and q-mesh): 70 min on 60 vCPUs (Intel Xeon).", "Together these used 70 vCPU-hours."]}}